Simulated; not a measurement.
{"formula": "TiCoIrIn", "space_group": "F-43m", "property": "Mössbauer parameters", "of": {"nucleus": "193Ir"}, "method": {"name": "r²SCAN", "program": "dft", "known_error": "These runs use the DFT code's usual PAW data, as the ground state did."}, "notes": ["The hyperfine field rests on the calculated magnetic order, leaves out its orbital and dipolar parts, which can be as large, and isn't given as a value. It has hardly been tested at this nucleus, and may be several times off.", "Spin–orbit coupling is left out, which can move the gradients at and beside Ir and In. In our tests it moved some heavy elements' by next to nothing, and Bi's in Bi₂Se₃ by over half.", "The gradients are those of the magnetic state, whose order, uneven filling of the orbitals or slight distortion can give a site a gradient or an asymmetry that the structure's symmetry forbids.", "The remaining notes are on the crystal's structure and ground state.", "r²SCAN puts the magnetic metals Cr, Fe and Co too low in energy beside many of their compounds, so one that has been made can seem unstable, most of all where that element is among its competing phases.", "r²SCAN can give a metal moments that are too large, or that the real one lacks, and can choose the wrong order."], "structure": {"cell": {"a": 6.228}, "sites": [["Ti", "4a", 0, 0, 0], ["Co", "4c", 0.25, 0.25, 0.25], ["Ir", "4d", 0.75, 0.75, 0.75], ["In", "4b", 0.5, 0.5, 0.5]], "relaxed_in": "r²SCAN", "starting_structure": "a calculated one from the Open Quantum Materials Database"}, "values": {"sites": {"Ir": {"isomer_shift_mm_per_s": 0.51, "quadrupole_splitting_mm_per_s": -0.12, "Vzz_1e21_V_per_m2": -0.77, "asymmetry": 0, "Vzz_axis": "along ⟨100⟩", "contact_hyperfine_field_T": null}}}, "ground_state": {"method": "r²SCAN", "program": "dft", "energy_above_hull_meV_per_atom": 3, "magnetic_order": "antiferromagnetic"}, "notes_on_the_results": {"notes": ["The parameters are for atoms at rest. Velocities are for the γ ray of 73 keV. The splitting has the sign of eQVzz, for the ground level's tabulated quadrupole moment Q of +751 mb (Stone, IAEA, INDC(NDS)-0833, 2021).", "At Ir, a coarser mesh of k-points changes the quadrupole splitting by 0.03 mm/s.", "At Ir the calculation gives a contact hyperfine field of size 18.9 T.", "By Löwdin's projections in the DFT code, Ir's d orbitals hold 8.14 electrons, and dxy + dx²−y² − (dxz + dyz)/2 − dz² is −0.01, with z along the axis of Vzz. These counts move charge from anions to cations, so they compare only between sites with like neighbours, and to about 0.03 electron. A positive imbalance makes Vzz more positive, but uneven p orbitals, which aren't counted, often outweigh it.", "The isomer shift is against Ir metal, from the density at the nucleus by a straight line that is fitted to the measured shifts of 7 sites. So few sites make the known error itself unsure, and five of them are complex ions, which we calculated in salts of our own choice.", "The structure's symmetry would allow no gradient at Ir, but the magnetic order, or a distortion too slight to be shown, breaks that symmetry."]}, "run_times": {"this_property": ["r²SCAN single point with electric field gradients (8 atoms, 3,042 k-points, spin-polarised): 2.2 min on 16 vCPUs (Intel Xeon).", "r²SCAN single point with electric field gradients on a coarser k-mesh as a check (8 atoms, 1,536 k-points, spin-polarised): 4.7 min on 4 vCPUs (Intel Xeon).", "r²SCAN single point (8 atoms, 720 k-points, spin-polarised): 79 s on 4 vCPUs (AMD EPYC).", "Together these used 59 vCPU-minutes."]}}